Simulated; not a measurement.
{"material": "amorphous SiO₂/largely crystalline HfO₂ with an oxide layer of 50% La and 50% Ta", "family": "dipole layers between amorphous silica and largely crystalline hafnia", "design": {"dopant": "La", "codopant": "Ta", "share": 50}, "added_cations_1e14_per_cm2": {"La": 3.63, "Ta": 3.63}, "method": "Learned potentials made this structure. NEP89 quenched the two films, and PET-MAD relaxed them, and then, with every mass set to 25 u, melted the middle of the stack at 5000 K, held it at 3200 K for 4.5 ps, cooled it to 1400 K in 9 ps and then to 100 K, and relaxed it. r²SCAN at 500 eV (PAW, Γ point, dipole correction) then relaxed it for up to 12 steps, towards 0.12 eV/Å. Atoms tagged 0 stayed where the potentials put them, and those tagged 2 moved as one body. The undoped stacks' and crystalline oxides' values were calculated beforehand in the DFT code, with the same PAW files. A threshold shift is the vacuum step of a blank, which is the same stack with a layer of HfO₂, less this stack's.", "check_against_measurements": "This method missed its check: for six elements, differences between mean shifts were 0.32 V off, where 0.25 was allowed and predicting no change gives 0.44. That supports a large change's direction, and not its size. The other quantities are unchecked.", "limits": "There is no silicon channel, gate metal or fixed charge, and the layer was put at the interface by hand. The potentials have no explicit long-range electrostatics. PET-MAD's energies favour large dipoles more than r²SCAN's do, so it probably exaggerates differences between layers. The slab's free faces can set its gap. The melt's height is fixed by an assumed volume for each oxide, which the added thickness mostly repeats.", "note": "This is one small glass. Its step scatters from glass to glass by 0.6 to 1.2 V, depending on the layer, so only the mean of many is a prediction. A state's shares are as the DFT code divides it among the atoms, and another division would give other shares.", "zero_of_the_shifts": "The blank only adds HfO₂ to HfO₂, which should shift nothing, yet its vacuum step lies 0.26 ± 0.05 V from that of the stack with no layer, for an unknown cause. So the zero of these shifts is unsure by about that much, and those from the blank were mostly more negative than the measured ones.", "threshold_shift_of_all_cells_V": {"mean": -0.384, "standard_error": 0.066, "cells": 128, "mean_from_the_stack_with_no_layer": -0.119}, "r2SCAN": {"vacuum_step_hafnia_less_silica_eV": -0.271, "slab_gap_eV": 3.768, "highest_filled_state_shares": {"O": 0.95, "Si": 0.0, "Hf": 0.05, "Ta": 0.0, "La": 0.0}, "lowest_empty_state_shares": {"O": 0.33, "Si": 0.02, "Hf": 0.01, "Ta": 0.53, "La": 0.1}, "threshold_shift_V": -1.732, "largest_force_left_eV_per_angstrom": 0.067, "dopants": {"La": {"effective_coordination_number": 5.73, "oxygen_bond_angstrom": 2.449, "share_of_its_oxygens_on_Si": 0.4, "share_of_its_oxygens_on_Hf": 0.35}, "Ta": {"effective_coordination_number": 4.7, "oxygen_bond_angstrom": 1.914, "share_of_its_oxygens_on_Si": 0.28, "share_of_its_oxygens_on_Hf": 0.39}}, "Si_O_Si_bridges": 43, "oxygens_on_one_Si": 10, "O_O_bonds": 0}, "structure_from_the_learned_potentials": {"cell_angstrom": [10.5, 10.5, 30.0], "elements": "O O Si O Si Si Si O O O O Si O O O O O O O Si O Si O Si O Si Si O O Si O Si O O O O O Si O O Si O Si Si O O Si O O O O Si Si O O O Si O Si O O O O O O O O Si O Si Si O Hf O O Hf O Hf O O Hf O Hf O O O O O Hf Hf O O Hf O O O O Hf O O Hf O O O O O O O Hf Hf O O O O Hf O Hf O Hf Hf O O Hf Hf Hf O O Hf O O Hf O Hf O O O O Hf O Hf O O O O O O O O O Ta Ta La O O La Ta O O O O Ta La O O La O O O", "tags": "011100011011011010010101011011011011110001000101111110110001100010011101221111111222212112211211212112111122122121222221122211212222211122112121111111111111111111111111", "positions_angstrom": [[1.367, 3.552, 9.086], [1.495, 4.037, 11.713], [5.667, 4.462, 10.281], [1.511, 4.137, 17.0], [2.68, 0.043, 7.291], [1.785, 3.06, 7.59], [7.221, 2.867, 5.975], [5.452, 1.448, 13.105], [4.821, 9.542, 13.652], [1.906, 1.447, 7.523], [6.097, 9.954, 11.419], [4.902, 0.05, 12.424], [5.672, 4.278, 8.678], [3.378, 0.429, 11.968], [4.935, 6.786, 13.089], [3.459, 10.0, 8.637], [10.09, 3.22, 14.843], [0.466, 3.497, 6.665], [2.461, 7.602, 8.617], [2.615, 3.847, 15.813], [6.526, 1.433, 5.574], [1.636, 5.126, 12.917], [8.234, 2.994, 7.327], [7.479, 10.253, 10.551], [9.153, 5.465, 6.597], [4.021, 6.757, 11.708], [8.61, 2.149, 11.797], [6.089, 9.77, 6.808], [7.739, 1.322, 10.709], [5.881, 2.947, 12.627], [8.081, 5.749, 8.916], [10.466, 9.3, 10.912], [10.058, 5.108, 10.302], [5.876, 3.805, 6.188], [10.328, 0.718, 15.221], [0.257, 7.931, 11.717], [4.714, 5.701, 10.687], [0.496, 3.795, 10.461], [10.291, 7.312, 7.91], [7.688, 7.738, 7.386], [4.943, 3.433, 7.499], [8.838, 9.517, 11.082], [8.811, 6.591, 7.718], [9.366, 3.856, 6.445], [3.839, 0.305, 6.144], [3.837, 8.128, 10.798], [5.399, 0.698, 6.54], [9.846, 2.725, 10.901], [0.165, 5.797, 13.216], [8.518, 6.625, 11.608], [2.592, 6.27, 12.274], [9.761, 7.027, 12.611], [8.488, 5.508, 10.44], [5.242, 8.067, 8.598], [7.186, 4.648, 10.808], [4.089, 4.559, 16.097], [3.756, 8.474, 9.169], [8.5, 3.417, 5.056], [6.584, 8.789, 7.975], [5.221, 3.155, 11.143], [1.969, 9.989, 14.069], [1.533, 9.385, 6.995], [3.312, 3.668, 7.288], [7.314, 9.8, 9.024], [7.505, 3.025, 12.619], [0.505, 9.265, 9.388], [5.182, 1.82, 7.73], [1.91, 0.39, 12.721], [9.271, 1.308, 12.992], [10.382, 1.87, 14.054], [1.046, 8.33, 8.174], [0.847, 10.436, 11.6], [8.551, 9.603, 23.41], [5.053, 0.538, 24.937], [6.751, 5.9, 15.04], [1.497, 0.092, 19.538], [1.668, 9.24, 21.24], [5.213, 5.286, 19.718], [2.892, 9.309, 16.335], [5.042, 9.33, 21.106], [10.342, 2.703, 20.882], [10.298, 5.47, 23.129], [1.547, 4.351, 23.414], [3.301, 0.215, 23.126], [3.299, 5.462, 23.119], [7.675, 8.017, 16.435], [10.301, 0.22, 23.118], [6.724, 3.913, 19.336], [1.476, 5.203, 19.032], [6.801, 6.938, 24.51], [1.549, 0.537, 24.938], [1.798, 6.716, 20.489], [4.946, 0.172, 19.574], [1.546, 2.979, 24.888], [3.367, 4.302, 19.325], [8.603, 4.08, 21.194], [5.046, 2.98, 24.892], [8.544, 5.218, 19.427], [3.299, 2.936, 22.932], [8.454, 9.315, 21.322], [6.78, 2.601, 20.857], [8.548, 5.79, 24.944], [3.276, 1.275, 19.238], [1.526, 4.079, 21.216], [10.23, 6.422, 19.066], [10.303, 9.274, 19.45], [10.3, 8.193, 22.931], [6.8, 8.192, 22.927], [6.939, 7.845, 20.793], [10.301, 6.94, 24.516], [5.05, 5.789, 24.933], [5.123, 6.742, 21.183], [10.301, 2.944, 22.93], [6.68, 10.276, 15.435], [3.301, 6.935, 24.507], [3.3, 8.188, 22.923], [10.302, 1.687, 24.512], [6.802, 0.219, 23.12], [6.801, 1.685, 24.516], [3.239, 2.769, 20.791], [6.761, 1.096, 19.427], [8.551, 0.537, 24.938], [1.55, 9.602, 23.409], [3.3, 1.685, 24.516], [10.445, 7.768, 20.715], [5.041, 4.066, 21.325], [8.55, 8.232, 24.884], [3.411, 7.922, 20.781], [5.049, 8.23, 24.881], [8.552, 2.979, 24.886], [5.05, 4.347, 23.413], [6.801, 5.466, 23.122], [8.55, 4.354, 23.416], [1.566, 1.523, 21.046], [10.254, 1.324, 19.339], [8.663, 6.783, 20.999], [1.552, 8.23, 24.882], [5.052, 9.601, 23.41], [4.962, 1.606, 21.073], [8.616, 0.091, 19.74], [1.552, 5.789, 24.94], [5.252, 10.092, 17.571], [6.795, 2.94, 22.935], [3.114, 9.136, 19.069], [8.56, 1.563, 21.159], [9.034, 7.666, 13.876], [2.865, 2.274, 15.639], [1.32, 1.812, 13.256], [4.499, 7.175, 15.917], [1.052, 9.869, 15.877], [7.152, 9.644, 17.17], [4.356, 0.543, 15.533], [10.426, 3.867, 19.204], [0.138, 8.354, 16.143], [6.81, 8.319, 14.122], [5.013, 5.599, 14.757], [5.244, 4.01, 13.646], [4.265, 6.959, 18.891], [2.003, 6.67, 17.52], [8.759, 4.71, 17.418], [3.425, 7.775, 17.393], [10.061, 2.521, 17.146], [2.263, 4.638, 14.337], [6.892, 6.413, 19.272], [9.376, 6.334, 16.034], [1.155, 0.353, 17.475], [8.551, 0.292, 17.575], [7.117, 9.08, 19.136]]}, "structure_after_r2SCAN": {"cell_angstrom": [10.5, 10.5, 30.0], "elements": "O O Si O Si Si Si O O O O Si O O O O O O O Si O Si O Si O Si Si O O Si O Si O O O O O Si O O Si O Si Si O O Si O O O O Si Si O O O Si O Si O O O O O O O O Si O Si Si O Hf O O Hf O Hf O O Hf O Hf O O O O O Hf Hf O O Hf O O O O Hf O O Hf O O O O O O O Hf Hf O O O O Hf O Hf O Hf Hf O O Hf Hf Hf O O Hf O O Hf O Hf O O O O Hf O Hf O O O O O O O O O Ta Ta La O O La Ta O O O O Ta La O O La O O O", "tags": "011100011011011010010101011011011011110001000101111110110001100010011101221111111222212112211211212112111122122121222221122211212222211122112121111111111111111111111111", "positions_angstrom": [[1.367, 3.552, 9.086], [1.657, 4.112, 11.646], [5.641, 4.456, 10.277], [2.122, 4.051, 16.909], [2.68, 0.043, 7.291], [1.785, 3.06, 7.59], [7.221, 2.867, 5.975], [5.751, 1.456, 13.06], [5.129, 9.616, 13.766], [1.906, 1.447, 7.523], [6.315, 9.868, 11.486], [5.153, 0.044, 12.478], [5.672, 4.278, 8.678], [3.652, 0.343, 11.928], [5.221, 6.842, 12.93], [3.459, 10.0, 8.637], [10.424, 3.075, 14.777], [0.466, 3.497, 6.665], [2.461, 7.602, 8.617], [3.13, 3.839, 15.64], [6.526, 1.433, 5.574], [1.826, 5.112, 12.914], [8.234, 2.994, 7.327], [7.637, 10.174, 10.552], [9.153, 5.465, 6.597], [4.127, 6.772, 11.696], [8.862, 2.02, 11.804], [6.089, 9.77, 6.808], [7.976, 1.225, 10.7], [6.145, 2.931, 12.504], [8.081, 5.749, 8.916], [10.605, 9.209, 10.928], [9.992, 4.947, 10.337], [5.876, 3.805, 6.188], [10.79, 0.559, 15.177], [0.451, 7.753, 11.525], [4.593, 5.62, 10.65], [0.583, 3.761, 10.491], [10.291, 7.312, 7.91], [7.688, 7.738, 7.386], [4.943, 3.433, 7.499], [8.974, 9.403, 11.092], [8.811, 6.591, 7.718], [9.366, 3.856, 6.445], [3.839, 0.305, 6.144], [3.888, 8.129, 10.783], [5.399, 0.698, 6.54], [10.132, 2.544, 10.948], [0.323, 5.734, 13.218], [8.646, 6.599, 11.65], [2.747, 6.342, 12.402], [9.976, 6.977, 12.544], [8.479, 5.508, 10.463], [5.242, 8.067, 8.598], [7.094, 4.822, 10.873], [4.543, 4.666, 15.846], [3.756, 8.474, 9.169], [8.5, 3.417, 5.056], [6.584, 8.789, 7.975], [5.378, 3.056, 11.056], [2.275, 9.785, 13.951], [1.533, 9.385, 6.995], [3.312, 3.668, 7.288], [7.314, 9.8, 9.024], [7.778, 3.019, 12.477], [0.505, 9.265, 9.388], [5.182, 1.82, 7.73], [2.186, 0.254, 12.669], [9.476, 1.178, 13.03], [10.687, 1.705, 14.018], [1.046, 8.33, 8.174], [1.07, 10.271, 11.607], [9.364, 9.388, 23.261], [5.866, 0.323, 24.788], [7.324, 5.861, 14.697], [2.266, -0.056, 19.386], [2.45, 9.07, 21.102], [5.993, 5.135, 19.57], [3.432, 9.135, 16.178], [5.84, 9.126, 20.984], [11.121, 2.526, 20.741], [11.112, 5.256, 22.979], [2.36, 4.137, 23.265], [4.114, -0.0, 22.976], [4.112, 5.247, 22.97], [8.197, 7.956, 16.26], [11.114, 0.005, 22.968], [7.52, 3.753, 19.203], [2.228, 5.067, 18.882], [7.614, 6.723, 24.361], [2.362, 0.322, 24.789], [2.586, 6.552, 20.364], [5.708, -0.003, 19.504], [2.359, 2.764, 24.739], [4.152, 4.168, 19.164], [9.386, 3.88, 21.072], [5.859, 2.765, 24.743], [9.336, 5.065, 19.342], [4.112, 2.721, 22.783], [9.29, 9.1, 21.158], [7.552, 2.422, 20.705], [9.361, 5.576, 24.795], [4.083, 1.141, 19.042], [2.324, 3.887, 21.059], [11.018, 6.273, 18.965], [11.102, 9.117, 19.286], [11.112, 7.979, 22.782], [7.613, 7.977, 22.778], [7.72, 7.655, 20.657], [11.114, 6.726, 24.367], [5.863, 5.574, 24.784], [5.908, 6.538, 21.061], [11.114, 2.729, 22.781], [7.234, 10.324, 15.414], [4.114, 6.72, 24.358], [4.113, 7.973, 22.774], [11.115, 1.472, 24.363], [7.615, 0.004, 22.971], [7.614, 1.47, 24.366], [4.032, 2.619, 20.626], [7.494, 0.929, 19.233], [9.364, 0.322, 24.789], [2.363, 9.387, 23.26], [4.114, 1.47, 24.367], [11.225, 7.623, 20.581], [5.837, 3.87, 21.157], [9.363, 8.017, 24.734], [4.192, 7.73, 20.655], [5.862, 8.015, 24.732], [9.365, 2.764, 24.736], [5.863, 4.132, 23.264], [7.614, 5.252, 22.973], [9.364, 4.139, 23.266], [2.37, 1.35, 20.876], [11.017, 1.16, 19.208], [9.445, 6.592, 20.874], [2.365, 8.016, 24.733], [5.864, 9.386, 23.26], [5.734, 1.412, 20.96], [9.399, -0.099, 19.59], [2.365, 5.575, 24.79], [5.864, 9.779, 17.514], [7.608, 2.725, 22.785], [3.844, 8.998, 18.963], [9.317, 1.365, 20.994], [9.433, 7.813, 13.769], [3.464, 2.288, 15.433], [1.589, 1.681, 13.16], [5.282, 7.235, 15.756], [1.556, 9.679, 15.795], [7.804, 9.553, 17.079], [4.869, 0.532, 15.69], [11.155, 3.727, 19.094], [0.673, 8.146, 16.099], [7.215, 8.422, 14.037], [5.542, 5.672, 14.546], [5.56, 4.066, 13.457], [5.092, 6.861, 18.764], [2.843, 6.574, 17.44], [9.462, 4.6, 17.305], [4.205, 7.744, 17.307], [10.694, 2.405, 17.062], [2.466, 4.538, 14.266], [7.68, 6.258, 19.132], [9.792, 6.182, 15.821], [1.88, 0.271, 17.31], [9.288, 0.12, 17.448], [7.873, 8.926, 19.013]]}, "run_times": ["melt and quench of 2 cells with the learned potential PET-MAD, 64 runs (168 atoms): 2,310 to 6,753 s each on 4 vCPUs (AMD EPYC, Intel Xeon).", "r²SCAN relaxation, 128 runs (168 atoms): 128 to 709 s each on 16 vCPUs (AMD EPYC, Intel Xeon).", "HSE06 single point, 4 runs (168 atoms): 451 to 754 s each on 16 vCPUs (AMD EPYC)."]}